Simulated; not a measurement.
{"formula": "Ba3IrN3", "space_group": "P6_3/m", "property": "band gap", "method": {"name": "HSE06, without phonons or spin–orbit coupling", "program": "dft", "known_error": "In our tests HSE06 left no gap in two magnets that are measured to have one of about 1 eV or more."}, "notes": ["The calculation keeps the crystal's symmetry, so it could miss a gap that needs orbitals or charges to order, or atoms to pair.", "Spin–orbit coupling, which is left out, can open a gap in a partly filled 4d or 5d shell.", "An atomic sphere holds only a third to three quarters of a 4d or 5d ion's spin.", "The remaining notes are on the crystal's structure and ground state.", "r²SCAN can give a metal moments that are too large, or that the real one lacks, and can choose the wrong order."], "caution": "Some of these results are doubtful; see the notes after them.", "structure": {"cell": {"a": 8.127, "c": 5.585}, "sites": [["Ba", "6h", 0.3634, 0.1007, 0.25], ["Ir", "2c", "1/3", "2/3", 0.25], ["N", "6h", 0.1134, 0.6849, 0.25]], "relaxed_in": "r²SCAN", "starting_structure": "a calculated one from the Materials Project"}, "values": {"band_gap_eV": 0.0, "sizes_of_the_largest_moments_within_atomic_spheres_μB": {"Ir": 0.23, "N": 0.16}}, "ground_state": {"method": "r²SCAN", "program": "dft", "energy_above_hull_meV_per_atom": 52, "band_gap_eV": 0.0, "band_gap_with_spin_orbit_eV": 0.0, "magnetic_order": "antiferromagnetic"}, "notes_on_the_results": {"notes": ["HSE06's run for the gap ends with other moments than the ground state's: the net moment per formula unit goes from 0.00 to 1.00 μB."]}, "run_times": {"this_property": ["HSE06 single point with band energies, with its SCF unconverged (14 atoms, 80 k-points, bands at 9 k-points, spin-polarised): 1.9 min on 16 vCPUs (AMD EPYC).", "HSE06 single point with band energies (14 atoms, 80 k-points, bands at 9 k-points, spin-polarised): 19 min on 16 vCPUs (AMD EPYC).", "PBEsol+U single point (14 atoms, 12 k-points, spin-polarised): 15 s on 4 vCPUs (AMD EPYC).", "HSE06 single point (14 atoms, 80 k-points, spin-polarised): 7.5 min on 16 vCPUs (AMD EPYC).", "Together these used 7.5 vCPU-hours."]}}